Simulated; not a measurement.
{"formula": "NiRh3B2", "space_group": "Ibam", "property": "magnetic ground state among collinear orders", "method": {"name": "r²SCAN", "program": "dft", "known_error": "On metals of V to Ni other than oxides and halides in our tests, it told rightly whether a magnet has a net moment or is an antiferromagnet in 82 of 96, made strong magnets' net moments 14% too large on average, and gave moments to 13 of 22 that have no magnetic order. Its competing phases and elements may have used any of our builds. Put on one zero, their energies agreed within 0.13 meV per atom in nine of ten, but about one magnetic run in fifty ended in another state."}, "notes": ["The moments are spins alone, and a site's is that within a sphere whose radius is about 0.4 of its atom's shortest bond.", "A label such as Rh2 counts that element's sites, in the structure's order.", "Plain r²SCAN's moments in the antiferromagnetic metals that we tested were about right where the measured ones are large, but 1 to 2 μB too high where those are about 2 μB or less. Plain r²SCAN also gives moments, small or large, to many metals that have no magnetic order."], "caution": "Some of these results are doubtful; see the notes after them.", "structure": {"cell": {"a": 5.092, "b": 9.903, "c": 5.383}, "sites": [["Ni", "4c", 0, 0, 0], ["Rh", "4b", 0.5, 0, 0.25], ["Rh", "8g", 0, 0.2233, 0.25], ["B", "8j", 0.1981, 0.3593, 0]], "relaxed_in": "r²SCAN", "starting_structure": "a calculated one from the Alexandria database"}, "values": {"magnetic_order": "antiferromagnetic", "kind_of_order_is_decided_in_this_method": false, "net_moment_μB_per_formula_unit": 0.0, "site_moments_μB": {"Ni": [0.46, -0.46, 0.4, -0.4], "Rh2": [0.06, -0.06]}, "list_of_orders": [{"order": "the ground state's order (spins opposed in all of the Ni–Ni pairs at 5.08 Å)", "energy_meV_per_magnetic_atom": -4.7}, {"order": "parallel spins", "energy_meV_per_magnetic_atom": 0}, {"order": "no moments", "energy_meV_per_magnetic_atom": 3.2}]}, "ground_state": {"method": "r²SCAN", "program": "dft", "energy_above_hull_meV_per_atom": 35}, "notes_on_the_results": {"notes": ["By their coarse meshes of k-points, the list's energies can be several meV off.", "Another structure of this formula, one from Alexandria in space group C2/m, lies 21 meV per atom below the crystal.", "The magnetic order is undecided, since the lowest states are too close to rank with confidence. One of them has a net moment of 0.6 μB per formula unit, and the values are for another. Spins are parallel out to 2.69 Å, and opposed in all of the Ni–Ni pairs at 5.09 Å and in none at 5.38 Å. The spins form alternating (110) layers, 4.5 Å apart. DFT often gives a metal weak moments that the real one lacks, so this one's may not be real.", "This is the lowest state found from ten collinear starts. The list's distances and energies, per Ni, are from rougher runs with fewer k-points, on the structure relaxed from parallel spins. With the two compared states relaxed and with the full k-points, this state lies 3.1 meV per Ni below parallel spins."]}}